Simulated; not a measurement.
{"material": "Pb(111) on PbWO₄(101) (scheelite structure)", "family": "metal films on oxides and halides", "design": {"metal": "Pb(111)", "substrate": "PbWO4(101)"}, "interface": "Pb(111) on PbWO₄(101) (scheelite structure)", "metal_structure": "fcc", "model": "A clean film on a clean face, at 0 K. It is strained to a common cell with at least six of its atoms to a layer, and never to a smaller one or a multiple of that, even where the two lattices match, so it usually meets the face at many different sites. The work of adhesion is the work to part them, or twice the metal's surface energy if that is less. The contact angle follows from it by the Young–Dupré equation.", "method": "r²SCAN+rVV10 with PAW at 450 eV, in the DFT code. The learned potential PET-MAD searched for the face's reconstruction and the film's placing, and DFT relaxed the lowest that it found, with the ceramic's lower half held and the film's outer layers rigid. There is no dipole correction. Each material's crystal and surface energy, and an insulator's band edges, were calculated once beforehand, and aren't among this design's timed runs.", "check_against_measurements": {"summary": "The work of adhesion was compared with published wetting, mostly read at second hand (Harding 1970, Ogino 1973, Li 1992, Gladkikh 2015, and others). Nearly all is of liquid drops, whose works were divided by 0.78, the median ratio of the liquids' measured tensions to the calculated surface energies. On 46 pairs, changes were 0.73 J/m² off, against 0.84 for predicting none, but changes of substrate alone were no better than predicting none, and Fe, Co and Ni on silica came out about 1 J/m² too low. So the least change is supported only for a change of metal. A single contact angle, fitted to all pairs, does better, at 0.60. Pairs that reacted in the laboratory were left out, though some are allowed here, such as Ti on MgO. The angle was not scored, and the height and the barrier are unchecked. Three pairs that were found later, on Y₂O₃ and BaTiO₃, were missed by 0.4 to 0.6 J/m², and leave those figures nearly as they are. Only 16 of the listed crystals were compared, so the rest are unchecked, as are films of Sb, Bi and compounds.", "properties": {"work of adhesion": {"bar": "missed, with an error in a change of 0.73 J/m² where at most 0.45 was allowed, and 73% of signs right where 80% were needed", "least_change_taken_as_resolved": "0.8 J/m²"}}, "failed": {"a work of adhesion's change between two substrates": "an error in a change of 0.68 J/m², against a bar of 0.45 and 0.60 for predicting no change"}}, "warnings": ["There is no Hubbard U, and no spin unless the metal is a magnet, so electrons that pass to the oxide's cations are poorly described.", "There is no spin–orbit coupling, which weakens the bonds of metallic bismuth, and lowers the conduction edge of a compound of lead or bismuth."], "work_of_adhesion_J_per_m2": 0.35, "work_to_part_J_per_m2": 0.35, "work_to_part_before_sides_relax_J_per_m2": 0.38, "work_to_part_by_PET_MAD_J_per_m2": 0.19, "given_back_as_sides_relax_J_per_m2": {"film": 0.02, "ceramic": 0.02}, "contact_angle_degrees": 105, "metal_surface_energy_J_per_m2": 0.47, "ceramic_surface_energy_mean_of_both_faces_J_per_m2": 0.5, "first_layer_above_highest_ceramic_atom_angstrom": 2.87, "first_layer_to_nearest_ceramic_atom": {"Pb–Pb": {"least_angstrom": 3.45, "mean_angstrom": 3.95, "film_atoms": 10, "film_atoms_near_the_least": 4, "near_means_within_angstrom": 0.35}, "Pb–O": {"least_angstrom": 2.87, "mean_angstrom": 3.58, "film_atoms": 10, "film_atoms_near_the_least": 3, "near_means_within_angstrom": 0.35}, "Pb–W": {"least_angstrom": 4.13, "mean_angstrom": 4.69, "film_atoms": 10, "film_atoms_near_the_least": 3, "near_means_within_angstrom": 0.35}}, "in_the_top_angstrom_of_a_cell_of_the_bare_face": "3 O and 1 Pb", "area_angstrom2": 107.3, "film_principal_strains": [0.0379, -0.0272], "angle_as_laid_between_film_shortest_in_plane_bond_and_face_shortest_repeat_degrees": 10.5, "k_mesh": [4, 2, 1], "electron_barrier_with_HSE06_edges_eV": 1.78, "ceramic_HSE06_gap_on_its_mesh_eV": 4.36, "barrier_range_over_the_middle_atoms_eV": 0.19, "barrier_definition": "The bulk's HSE06 conduction edge, lined up on the electrostatic potential at the slab's middle atoms, less the slab's r²SCAN+rVV10 Fermi level. The range is the span of those atoms' line-ups. That span is between single sites of a thin, relaxed slab, and isn't the mean's error. In 173 test designs the innermost atoms alone moved the mean by at most about 0.25 eV.", "bulk_HSE06_and_r2SCAN_edges_seconds_on_16_CPUs": 376, "crystals": ["PbWO₄ is indexed in I41/a, with a = 5.452 Å, c = 11.933 Å, as DFT relaxed it. It started from the Crystallography Open Database's entry 9009813, which PET-MAD relaxed first."], "structure_relaxed_by_PET_MAD": {"cell_angstrom": [[-5.011, 5.035, 0.0], [-11.289, -10.07, 0.0], [0.0, 0.0, 31.277]], "elements": ["Pb", "Pb", "Pb", "O", "O", "O", "O", "O", "O", "O", "O", "O", "W", "W", "W", "O", "O", "O", "O", "O", "O", "W", "W", "W", "O", "O", "O", "O", "O", "O", "O", "O", "O", "Pb", "Pb", "Pb", "Pb", "Pb", "Pb", "O", "O", "O", "O", "O", "O", "O", "O", "O", "W", "W", "W", "O", "O", "O", "O", "O", "O", "W", "W", "W", "O", "O", "O", "O", "O", "O", "O", "O", "O", "Pb", "Pb", "Pb", "Pb", "Pb", "Pb", "Pb", "Pb", "Pb", "Pb", "Pb", "Pb", "Pb", "Pb", "Pb", "Pb", "Pb", "Pb", "Pb", "Pb", "Pb", "Pb", "Pb", "Pb", "Pb", "Pb", "Pb", "Pb", "Pb", "Pb", "Pb", "Pb", "Pb", "Pb", "Pb", "Pb", "Pb", "Pb", "Pb", "Pb", "Pb", "Pb", "Pb"], "positions_angstrom": [[-8.578, -5.43, 5.634], [-15.682, -5.43, 5.634], [-6.486, -0.395, 5.634], [-8.982, -1.136, 5.5], [-11.074, -6.171, 5.5], [-1.878, -1.136, 5.5], [-11.712, -1.904, 6.036], [-13.804, -6.939, 6.036], [-4.608, -1.904, 6.036], [-13.634, -4.142, 6.412], [-4.438, 0.892, 6.412], [-6.531, -4.142, 6.412], [-10.054, -1.877, 6.676], [-12.147, -6.912, 6.676], [-2.95, -1.877, 6.676], [-9.478, -3.591, 6.914], [-11.57, -8.626, 6.914], [-7.385, 1.444, 6.914], [-9.138, -6.584, 7.589], [-4.953, 3.486, 7.589], [-7.046, -1.549, 7.589], [-13.568, -3.242, 7.921], [-4.372, 1.792, 7.921], [-6.465, -3.242, 7.921], [-9.942, -0.999, 8.24], [-12.035, -6.034, 8.24], [-2.839, -0.999, 8.24], [-11.941, -3.136, 8.644], [-2.745, 1.899, 8.644], [-4.838, -3.136, 8.644], [-14.589, -4.162, 9.067], [-5.393, 0.873, 9.067], [-7.486, -4.162, 9.067], [-10.022, -4.692, 9.182], [-0.826, 0.343, 9.182], [-7.93, 0.343, 9.182], [-11.394, -1.122, 10.365], [-13.48, -6.17, 10.362], [-4.291, -1.143, 10.382], [-8.966, -6.8, 10.522], [-4.77, 3.277, 10.553], [-6.881, -1.752, 10.539], [-9.549, -2.756, 10.969], [-11.63, -7.801, 10.969], [-7.438, 2.267, 11.006], [-11.518, -4.918, 11.457], [-2.286, 0.089, 11.453], [-9.417, 0.11, 11.454], [-9.99, -7.678, 11.675], [-5.798, 2.399, 11.705], [-7.915, -2.63, 11.684], [-14.385, -4.315, 12.019], [-5.191, 0.724, 12.046], [-7.316, -4.308, 12.003], [-11.958, -2.279, 12.665], [-2.766, 2.672, 12.727], [-4.89, -2.309, 12.69], [-11.401, -3.968, 12.969], [-2.171, 0.992, 12.99], [-9.345, 1.032, 12.989], [-7.828, -1.734, 13.216], [-9.912, -6.756, 13.186], [-5.72, 3.306, 13.229], [-9.746, -3.913, 13.62], [-11.803, -8.988, 13.618], [-7.706, 1.083, 13.693], [-12.446, -4.621, 14.252], [-3.164, 0.232, 14.268], [-5.408, -4.706, 14.203], [-7.957, -5.512, 13.932], [-15.007, -5.535, 13.944], [-5.903, -0.499, 13.944], [-13.84, 2.405, 17.018], [-11.205, -0.114, 17.103], [-12.133, -3.742, 16.881], [-14.571, -1.072, 17.189], [-15.394, -4.59, 17.296], [-16.146, -8.032, 17.129], [-17.848, -2.113, 17.122], [-18.78, -5.444, 16.648], [-8.023, 0.968, 17.063], [-10.56, 3.356, 17.27], [-12.548, 4.011, 19.872], [-9.992, 1.42, 19.914], [-10.772, -2.101, 19.813], [-13.271, 0.508, 19.845], [-14.022, -3.005, 19.907], [-14.798, -6.585, 19.899], [-16.551, -0.518, 19.866], [-17.345, -4.041, 19.896], [-18.079, -7.532, 19.818], [-20.579, -5.019, 19.84], [-6.294, 0.679, 22.917], [-8.8, 3.196, 22.917], [-9.554, -0.328, 22.917], [-12.06, 2.189, 22.917], [-12.814, -1.335, 22.917], [-13.568, -4.86, 22.917], [-15.32, 1.182, 22.917], [-16.074, -2.342, 22.917], [-16.828, -5.867, 22.917], [-19.334, -3.349, 22.917], [-13.982, 2.693, 25.777], [-11.476, 0.175, 25.777], [-12.23, -3.349, 25.777], [-14.736, -0.832, 25.777], [-15.49, -4.356, 25.777], [-16.245, -7.881, 25.777], [-17.996, -1.839, 25.777], [-18.75, -5.363, 25.777], [-8.216, 1.182, 25.777], [-10.722, 3.7, 25.777]]}, "structure_relaxed_by_DFT": {"cell_angstrom": [[-5.011, 5.035, 0.0], [-11.289, -10.07, 0.0], [0.0, 0.0, 31.277]], "elements": ["Pb", "Pb", "Pb", "O", "O", "O", "O", "O", "O", "O", "O", "O", "W", "W", "W", "O", "O", "O", "O", "O", "O", "W", "W", "W", "O", "O", "O", "O", "O", "O", "O", "O", "O", "Pb", "Pb", "Pb", "Pb", "Pb", "Pb", "O", "O", "O", "O", "O", "O", "O", "O", "O", "W", "W", "W", "O", "O", "O", "O", "O", "O", "W", "W", "W", "O", "O", "O", "O", "O", "O", "O", "O", "O", "Pb", "Pb", "Pb", "Pb", "Pb", "Pb", "Pb", "Pb", "Pb", "Pb", "Pb", "Pb", "Pb", "Pb", "Pb", "Pb", "Pb", "Pb", "Pb", "Pb", "Pb", "Pb", "Pb", "Pb", "Pb", "Pb", "Pb", "Pb", "Pb", "Pb", "Pb", "Pb", "Pb", "Pb", "Pb", "Pb", "Pb", "Pb", "Pb", "Pb", "Pb", "Pb", "Pb"], "positions_angstrom": [[-8.578, -5.43, 5.634], [-15.682, -5.43, 5.634], [-6.486, -0.395, 5.634], [-8.982, -1.136, 5.5], [-11.074, -6.171, 5.5], [-1.878, -1.136, 5.5], [-11.712, -1.904, 6.036], [-13.804, -6.939, 6.036], [-4.608, -1.904, 6.036], [-13.634, -4.142, 6.412], [-4.438, 0.892, 6.412], [-6.531, -4.142, 6.412], [-10.054, -1.877, 6.676], [-12.147, -6.912, 6.676], [-2.95, -1.877, 6.676], [-9.478, -3.591, 6.914], [-11.57, -8.626, 6.914], [-7.385, 1.444, 6.914], [-9.138, -6.584, 7.589], [-4.953, 3.486, 7.589], [-7.046, -1.549, 7.589], [-13.568, -3.242, 7.921], [-4.372, 1.792, 7.921], [-6.465, -3.242, 7.921], [-9.942, -0.999, 8.24], [-12.035, -6.034, 8.24], [-2.839, -0.999, 8.24], [-11.941, -3.136, 8.644], [-2.745, 1.899, 8.644], [-4.838, -3.136, 8.644], [-14.589, -4.162, 9.067], [-5.393, 0.873, 9.067], [-7.486, -4.162, 9.067], [-10.022, -4.692, 9.182], [-0.826, 0.343, 9.182], [-7.93, 0.343, 9.182], [-11.398, -1.129, 10.39], [-13.485, -6.174, 10.393], [-4.292, -1.14, 10.399], [-8.969, -6.793, 10.49], [-4.777, 3.286, 10.494], [-6.881, -1.747, 10.495], [-9.547, -2.759, 10.932], [-11.631, -7.811, 10.933], [-7.446, 2.259, 10.949], [-11.49, -4.929, 11.356], [-2.28, 0.082, 11.365], [-9.397, 0.106, 11.371], [-9.99, -7.682, 11.646], [-5.801, 2.397, 11.648], [-7.908, -2.631, 11.65], [-14.369, -4.312, 11.977], [-5.178, 0.728, 11.98], [-7.286, -4.301, 11.964], [-11.971, -2.317, 12.631], [-2.76, 2.676, 12.653], [-4.879, -2.321, 12.646], [-11.379, -4.006, 12.895], [-2.163, 0.99, 12.914], [-9.313, 1.021, 12.919], [-7.824, -1.72, 13.165], [-9.923, -6.758, 13.15], [-5.731, 3.302, 13.164], [-9.722, -3.929, 13.542], [-11.793, -9.002, 13.549], [-7.67, 1.086, 13.606], [-12.417, -4.731, 14.12], [-3.19, 0.239, 14.141], [-5.365, -4.75, 14.112], [-7.932, -5.516, 13.923], [-14.989, -5.543, 13.94], [-5.84, -0.476, 13.937], [-13.88, 2.472, 16.938], [-11.237, -0.139, 17.065], [-12.144, -3.675, 16.94], [-14.684, -1.01, 17.085], [-15.472, -4.441, 17.175], [-16.148, -8.038, 16.994], [-17.88, -2.096, 16.99], [-18.714, -5.594, 16.787], [-8.061, 0.991, 16.937], [-10.574, 3.296, 17.154], [-12.607, 4.044, 19.75], [-10.037, 1.458, 19.822], [-10.813, -2.051, 19.771], [-13.336, 0.516, 19.76], [-14.06, -2.995, 19.811], [-14.848, -6.567, 19.746], [-16.63, -0.484, 19.779], [-17.4, -4.014, 19.785], [-18.115, -7.513, 19.706], [-20.622, -5.024, 19.732], [-6.278, 0.673, 22.69], [-8.783, 3.19, 22.69], [-9.538, -0.334, 22.69], [-12.043, 2.183, 22.69], [-12.798, -1.341, 22.69], [-13.552, -4.866, 22.69], [-15.303, 1.176, 22.69], [-16.058, -2.348, 22.69], [-16.812, -5.873, 22.69], [-19.318, -3.355, 22.69], [-13.965, 2.687, 25.55], [-11.46, 0.169, 25.55], [-12.214, -3.355, 25.55], [-14.72, -0.838, 25.55], [-15.474, -4.362, 25.55], [-16.228, -7.886, 25.55], [-17.98, -1.845, 25.55], [-18.734, -5.369, 25.55], [-8.2, 1.176, 25.55], [-10.705, 3.694, 25.55]]}, "run_times": ["search of a film's placings with PET-MAD (112 atoms): 83 s on 16 vCPUs (Intel Xeon).", "r²SCAN+rVV10 relaxation of a slab, 5 runs (40 to 112 atoms): 63 to 640 s each on 16 vCPUs (AMD EPYC, Intel Xeon).", "r²SCAN+rVV10 levels of a slab (112 atoms): 76 s on 16 vCPUs (AMD EPYC)."]}